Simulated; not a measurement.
{"formula": "Fe2Ni5Si", "space_group": "Pbam", "property": "magnetocrystalline anisotropy and orbital moments", "method": {"name": "r²SCAN with spin–orbit coupling, in the projected form, by second variation, summed by tetrahedra, without the spins' canting", "program": "dft", "known_error": "On 20 ferromagnetic metals in our tests, given their measured structures and orders, it had the measured easy direction for 16 and the anisotropy constant within a factor of two for 10, but another order can reverse its sign. r²SCAN has no unique form for spins that can tilt. On 60 random magnets with small cells, in the DFT code but with smearing, older PAW data and coarser k-meshes, the spin–orbit part in its multicollinear form, which we trust less, differed from the projected form's by a median of 21%, and had the other sign for 6."}, "notes": ["These values belong to the calculated collinear order, which may well not be the real one, and another order would have others.", "The anisotropy field is 2K/M, the magnetic hardness is √(K/μ₀M²), and the bound on the energy product is for a coercivity as large as that field.", "The anisotropy is for 0 K, and includes the dipolar energy. We haven't tested the orbital moments against measurements.", "An element's sites are numbered as they come in the structure.", "The remaining notes are on the crystal's structure and ground state.", "r²SCAN puts the magnetic metals Cr, Fe and Co too low in energy beside many of their compounds, so one that has been made can seem unstable, most of all where that element is among its competing phases.", "r²SCAN can give a metal moments that are too large, or that the real one lacks, and can choose the wrong order."], "caution": "The crystal's structure or ground state is in some doubt; see the notes after the results.", "structure": {"cell": {"a": 4.935, "b": 9.86, "c": 3.611}, "sites": [["Fe", "4g", 0.2141, 0.134, 0], ["Ni", "2b", 0, 0, 0.5], ["Ni", "4g", 0.2172, 0.3842, 0], ["Ni", "4h", 0.035, 0.7446, 0.5], ["Si", "2d", 0, 0.5, 0.5]], "relaxed_in": "r²SCAN", "starting_structure": "a calculated one from the Alexandria database"}, "values": {"anisotropy_constant_MJ_per_m3": 0.16, "anisotropy_energy_meV_per_magnetic_atom": 0.012, "easy_axis": "c", "hard_axis": "a", "direction_is_clear_of_the_k_point_error": true, "anisotropy_field_T": 0.32, "magnetic_hardness_parameter": 0.36, "bound_on_the_energy_product_kJ_per_m3": 231, "spin_magnetisation_T": 1.22, "orbital_moments_μB": {"spins along c": {"Fe": 0.06, "Ni1": 0.039, "Ni2": 0.031, "Ni3": 0.044, "Si": -0.002}, "spins along b": {"Fe": 0.061, "Ni1": 0.036, "Ni2": 0.036, "Ni3": 0.046, "Si": -0.002}}}, "ground_state": {"method": "r²SCAN", "program": "dft", "energy_above_hull_meV_per_atom": 78, "magnetic_order": "ferromagnetic", "kind_of_order_is_decided_in_this_method": false}, "notes_on_the_results": {"notes": ["Spin–orbit coupling is added to the collinear state by second variation. In r²SCAN the spin moments within atomic spheres are Fe 3.10, Ni1 0.70, Ni2 0.63, Ni3 0.75 μB. The magnetic atoms are taken to be those of Fe, Ni1, Ni2 and Ni3.", "The easiest direction is c. Spins along b cost 0.0123 meV per magnetic atom more, and along a, the hardest, 0.0429. The barrier between the first two is K = 0.157 MJ/m³, to within about 0.044 from the k-points and how they are summed.", "In meV per magnetic atom, the energy along b less that along c is made of +0.0066 from spin–orbit coupling in second variation with smearing, +0.0060 from removing the smearing and −0.0003 from the dipolar fields between the atoms (without a sample's shape). Half the change in each element's spin–orbit energy is Fe +0.0024, Ni +0.0044, Si +0.0004. That splits what two elements cause together equally between them, and would add up to the first part if second order were exact. The shares leave out what removing the smearing adds, so they are at best a rough guide to which element causes the anisotropy.", "Orbital moments are means over a site's atoms, projected on orthogonalised (Löwdin) atomic orbitals, in second variation, and positive where parallel to the atom's spin.", "The dipolar part is summed over the spin density of the run without spin–orbit coupling. It leaves out each atom's field on itself, taking an atom to be all the points that lie nearest to it.", "In its projected form, r²SCAN sees the spin density only along the direction that is being tested, so a tilt of the spins away from that direction has no exchange field. Symmetry lets the spins cant when they lie along some of these directions. The projected form leaves out the energy of that canting, which can exceed the whole anisotropy, and reverse its sign.", "The finest k-mesh has 1,728 points. The directions' energies are summed on it by tetrahedra, which have no smearing but converge more slowly with the k-mesh. The density, the spin and orbital moments and the elements' shares have a Gaussian smearing of 0.1 eV. The PAW data and the cutoff, of 561 eV, are the defaults of the DFT code.", "The remaining notes are on the crystal's structure and ground state.", "The magnetic order is undecided, since the lowest states are too close to rank with confidence."]}, "run_times": {"this_property": ["r²SCAN single point (16 atoms, 216 k-points, spin-polarised): 50 s on 8 vCPUs (Intel Xeon).", "NumPy and SciPy, dipolar sum over the spin density: 11 s on 8 vCPUs (Intel Xeon).", "r²SCAN single point with force-theorem magnetic anisotropy, continued from the converged state (16 atoms, 216 k-points, 1,728-point k-mesh for the non-self-consistent bands, spin-polarised): 11 min on 8 vCPUs (Intel Xeon).", "Together these used 97 vCPU-minutes."]}}